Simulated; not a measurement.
{"formula": "K2NaBP2", "space_group": "C2/m", "property": "dielectric response", "method": {"name": "r²SCAN perturbation theory for the field, and r²SCAN+rVV10 finite displacements for the vibrations, at 0 K", "program": "dft", "known_error": "In our tests against measurements, in r²SCAN, electronic permittivities of main-group and closed-shell compounds were typically 4% too high (65 crystals), and static ones under 20 were 4% off (85, mostly measured at room temperature)."}, "notes": ["The indices and the reflectance, at normal incidence, hold well below the gap and above the vibrations, and the polarisability is by Clausius and Mossotti's relation. A single permittivity is a mean over directions, and the single index and the reflectance follow from the mean electronic permittivity. The principal indices are listed lowest first, and the birefringence is their spread.", "Tensors have x along a and y in the plane of a and b, and a Born tensor is that of the atom at its site's listed position, with a row for each direction of the field. An element's sites are numbered in the structure's order.", "The listed frequencies are harmonic, at Γ and transverse, with each degenerate set given once. Stability away from Γ wasn't calculated.", "The remaining notes are on the crystal's structure and ground state.", "The gap in r²SCAN+rVV10 is typically 20 to 30% too narrow, by our tests."], "structure": {"cell": {"a": 12.406, "b": 4.959, "c": 12.019, "beta": 120.44}, "sites": [["K", "4i", 0.3234, 0, 0.4086], ["K", "4i", 0.4844, 0, 0.8227], ["Na", "4i", 0.2022, 0, 0.8669], ["B", "2a", 0, 0, 0], ["B", "2c", 0, 0, 0.5], ["P", "4i", 0.0323, 0, 0.3722], ["P", "4i", 0.1654, 0, 0.0896]], "relaxed_in": "r²SCAN+rVV10", "starting_structure": "a measured one from the Crystallography Open Database"}, "values": {"static_permittivity": 8.16, "electronic_permittivity": 4.13, "ionic_permittivity": 4.03, "refractive_index": 2.03, "principal_refractive_indices": [1.861, 2.069, 2.157], "birefringence": 0.296, "reflectance_below_the_gap": 0.116, "electronic_polarisability_Å3_per_formula_unit": 19.4, "static_permittivity_tensor": [[10.5, 0, 0.53], [0, 6.14, 0], [0.53, 0, 7.9]], "electronic_permittivity_tensor": [[4.65, 0, 0.02], [0, 3.46, 0], [0.02, 0, 4.28]], "born_charges_e": [{"site": "K1", "mean": 1.0, "tensor": [[1.08, 0, 0.37], [0, 1.04, 0], [0.05, 0, 0.88]]}, {"site": "K2", "mean": 1.16, "tensor": [[1.01, 0, -0.26], [0, 1.27, 0], [-0.18, 0, 1.2]]}, {"site": "Na", "mean": 1.04, "tensor": [[1.11, 0, -0.19], [0, 0.98, 0], [0.24, 0, 1.03]]}, {"site": "B1", "mean": 0.73, "tensor": [[2.61, 0, 2.32], [0, -0.87, 0], [1.94, 0, 0.46]]}, {"site": "B2", "mean": 0.56, "tensor": [[0.66, 0, -1.82], [0, -0.74, 0], [-2.31, 0, 1.76]]}, {"site": "P1", "mean": -1.86, "tensor": [[-1.93, 0, 0.63], [0, -1.23, 0], [1.06, 0, -2.42]]}, {"site": "P2", "mean": -1.99, "tensor": [[-2.91, 0, -0.81], [0, -1.25, 0], [-0.99, 0, -1.81]]}], "infrared_active_frequencies_cm-1": [72, 73, 82, 102, 118, 118, 134, 151, 151, 178, 199, 206, 353, 377, 382, 406, 1131, 1148], "permittivity_that_each_adds": [0.11, 0.0, 1.08, 0.03, 0.76, 0.04, 0.09, 0.55, 0.01, 0.45, 0.44, 0.28, 0.01, 0.01, 0.01, 0.01, 0.07, 0.07], "other_optical_frequencies_cm-1": [63, 66, 90, 95, 105, 118, 119, 128, 139, 140, 177, 208, 210, 499, 502], "highest_polar_longitudinal_frequency_cm-1": 1177}, "ground_state": {"method": "r²SCAN+rVV10", "program": "dft", "energy_above_hull_meV_per_atom": 0, "magnetic_order": "none"}, "notes_on_the_results": {"notes": ["Of the 4.03 that the ions add to the mean permittivity, 1.08 comes from the vibration at 82 cm⁻¹ (kinetic energy 59% K and 33% P), 0.76 from that at 118 cm⁻¹ (46% K and 44% P) and 0.55 from that at 151 cm⁻¹ (59% P and 39% K). The lowest vibration that adds 0.1 or more is at 72 cm⁻¹ (69% K, 17% P and 11% Na), and adds 0.11. The polar vibrations' mean frequency, weighted by what each adds and taken over inverse squares, is 115 cm⁻¹.", "The lowest optical vibration's kinetic energy is 87% K and 10% Na, and the highest one's 85% B and 15% P.", "The structure's symmetry forbids piezoelectricity."]}, "run_times": {"this_property": ["r²SCAN+rVV10 finite-difference Γ-point phonons with their ground state (12 atoms, 72 k-points): 2.4 min on 16 vCPUs (Intel Xeon).", "r²SCAN DFPT permittivity and Born charges with their ground state (12 atoms, 72 k-points, further k-points of its own for the field's response): 28 s on 16 vCPUs (AMD EPYC).", "Together these used 46 vCPU-minutes."]}}